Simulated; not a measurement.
{"material": "amorphous SiO₂/largely crystalline HfO₂ with an oxide layer of 50% Sc and 50% Sr", "family": "dipole layers between amorphous silica and largely crystalline hafnia", "design": {"dopant": "Sr", "codopant": "Sc", "share": 50}, "added_cations_1e14_per_cm2": {"Sc": 3.63, "Sr": 3.63}, "method": "Learned potentials made this structure. NEP89 quenched the two films, and PET-MAD relaxed them, and then, with every mass set to 25 u, melted the middle of the stack at 5000 K, held it at 3200 K for 4.5 ps, cooled it to 1400 K in 9 ps and then to 100 K, and relaxed it. r²SCAN at 500 eV (PAW, Γ point, dipole correction) then relaxed it for up to 12 steps, towards 0.12 eV/Å. Atoms tagged 0 stayed where the potentials put them, and those tagged 2 moved as one body. The undoped stacks' and crystalline oxides' values were calculated beforehand in the DFT code, with the same PAW files. A threshold shift is the vacuum step of a blank, which is the same stack with a layer of HfO₂, less this stack's.", "check_against_measurements": "This method missed its check: for six elements, differences between mean shifts were 0.32 V off, where 0.25 was allowed and predicting no change gives 0.44. That supports a large change's direction, and not its size. The other quantities are unchecked. Measured with Sc alone, in other stacks: −0.05 V for a whole film of its oxide, with fixed charge taken out (Adachi et al., ECS Transactions 11(4), 157, 2007). Measured with Sr alone, in other stacks: the most negative of five caps of unknown dose (Kirsch et al., Applied Physics Letters, 2008), whose shifts were 0.25 to 0.6 V in size (Sivasubramani et al., VLSI Symposium 2007).", "limits": "There is no silicon channel, gate metal or fixed charge, and the layer was put at the interface by hand. The potentials have no explicit long-range electrostatics. PET-MAD's energies favour large dipoles more than r²SCAN's do, so it probably exaggerates differences between layers. The slab's free faces can set its gap. The melt's height is fixed by an assumed volume for each oxide, which the added thickness mostly repeats.", "note": "This is one small glass. Its step scatters from glass to glass by 0.6 to 1.2 V, depending on the layer, so only the mean of many is a prediction. A state's shares are as the DFT code divides it among the atoms, and another division would give other shares.", "zero_of_the_shifts": "The blank only adds HfO₂ to HfO₂, which should shift nothing, yet its vacuum step lies 0.26 ± 0.05 V from that of the stack with no layer, for an unknown cause. So the zero of these shifts is unsure by about that much, and those from the blank were mostly more negative than the measured ones.", "threshold_shift_of_all_cells_V": {"mean": -0.715, "standard_error": 0.079, "cells": 128, "mean_from_the_stack_with_no_layer": -0.45}, "r2SCAN": {"vacuum_step_hafnia_less_silica_eV": -0.267, "slab_gap_eV": 3.765, "highest_filled_state_shares": {"O": 0.96, "Si": 0.01, "Hf": 0.03, "Sc": 0.0, "Sr": 0.0}, "lowest_empty_state_shares": {"O": 0.23, "Si": 0.03, "Hf": 0.01, "Sc": 0.72, "Sr": 0.0}, "threshold_shift_V": -0.731, "largest_force_left_eV_per_angstrom": 0.172, "dopants": {"Sc": {"effective_coordination_number": 4.82, "oxygen_bond_angstrom": 2.086, "share_of_its_oxygens_on_Si": 0.65, "share_of_its_oxygens_on_Hf": 0.53}, "Sr": {"effective_coordination_number": 5.46, "oxygen_bond_angstrom": 2.564, "share_of_its_oxygens_on_Si": 0.48, "share_of_its_oxygens_on_Hf": 0.71}}, "Si_O_Si_bridges": 38, "oxygens_on_one_Si": 20, "O_O_bonds": 0}, "structure_from_the_learned_potentials": {"cell_angstrom": [10.5, 10.5, 29.0], "elements": "O O Si Si Si Si O Si O O O Si O O O O O O O O Si Si Si Si O O O O O O O Si O O O O O O Si O Si O O O Si Si Si Si O O Si Si Si O O O Si O O O O O O Si Si Si O O O O O O Hf O O O Hf O Hf O O Hf Hf O Hf O O O O Hf O Hf Hf O O O O O O O O O O O O O O O O Hf O O Hf Hf O Hf O O O O Hf Hf Hf O Hf Hf Hf Hf O O O O O O Hf O O O O Hf Hf O O Hf O O O Sc O Sr Sr Sr Sc O Sc O Sc O Sr O O O", "tags": "010000111110011101010010010000100010011011011011111011111011000100110000112111222221222122211122112221212111111212222112121212211211222112112121111111111111111111", "positions_angstrom": [[1.488, 1.186, 6.956], [3.624, 1.32, 10.094], [5.208, 3.607, 6.3], [2.001, 6.512, 8.521], [0.108, 1.765, 7.65], [2.524, 10.424, 6.73], [10.011, 1.527, 11.94], [6.03, 3.422, 15.852], [3.974, 2.687, 12.299], [5.902, 1.274, 11.326], [8.597, 5.252, 11.921], [10.142, 4.735, 7.95], [2.964, 9.984, 8.249], [10.346, 8.479, 9.507], [4.713, 9.408, 10.06], [6.584, 4.943, 15.517], [0.076, 7.246, 5.156], [8.154, 1.955, 9.972], [6.92, 10.474, 6.169], [6.003, 7.399, 12.223], [5.449, 0.636, 6.502], [6.545, 5.991, 6.442], [4.69, 3.677, 13.361], [3.738, 6.014, 6.165], [5.057, 3.62, 7.916], [6.459, 3.813, 10.14], [7.717, 6.801, 5.686], [5.443, 2.107, 5.823], [2.614, 6.814, 5.332], [1.752, 9.341, 5.798], [2.274, 7.322, 9.901], [5.653, 4.68, 8.98], [9.348, 0.839, 7.141], [1.266, 7.563, 7.525], [0.216, 4.007, 11.56], [9.539, 5.99, 7.13], [3.376, 6.123, 7.75], [3.46, 4.372, 14.192], [8.877, 8.241, 14.66], [9.103, 8.836, 6.271], [7.017, 2.491, 10.988], [0.112, 1.517, 9.266], [10.342, 3.314, 7.17], [8.924, 10.165, 10.625], [9.893, 5.202, 10.923], [9.23, 7.217, 6.086], [4.247, 1.273, 11.598], [2.125, 3.828, 14.93], [4.997, 5.754, 10.038], [9.327, 4.802, 9.393], [9.521, 1.205, 10.455], [4.172, 0.146, 9.128], [2.711, 9.146, 12.789], [9.262, 8.641, 13.169], [1.53, 4.953, 15.926], [1.426, 9.122, 11.645], [0.879, 7.955, 10.656], [7.96, 9.428, 8.366], [3.656, 0.014, 12.453], [7.856, 7.722, 10.382], [6.523, 4.466, 5.874], [3.907, 4.44, 5.737], [3.986, 0.092, 5.983], [8.746, 8.833, 9.665], [1.427, 7.761, 5.908], [8.323, 10.082, 6.939], [5.564, 4.894, 12.77], [3.853, 1.407, 18.632], [5.176, 6.732, 5.975], [1.083, 5.178, 8.561], [6.45, 5.825, 8.092], [5.37, 0.556, 8.122], [7.506, 9.721, 19.606], [2.734, 8.194, 19.718], [7.422, 4.352, 22.021], [2.068, 9.217, 14.233], [5.471, 7.867, 17.217], [0.514, 9.664, 18.596], [7.423, 8.133, 23.4], [0.428, 6.886, 21.819], [3.923, 4.358, 22.031], [5.673, 5.469, 22.304], [3.921, 8.136, 23.406], [9.915, 1.506, 17.485], [5.673, 0.225, 22.313], [0.423, 4.357, 22.03], [9.172, 1.587, 23.793], [7.389, 10.214, 17.762], [2.172, 1.592, 23.8], [3.922, 2.888, 23.424], [5.673, 1.589, 23.791], [8.498, 5.758, 16.048], [8.369, 0.887, 16.418], [4.81, 7.594, 15.382], [2.173, 9.284, 23.837], [2.173, 4.037, 23.844], [7.308, 6.615, 17.599], [7.15, 2.455, 16.501], [9.169, 4.032, 23.842], [0.426, 9.611, 22.021], [3.915, 1.639, 21.837], [6.146, 8.147, 19.389], [2.171, 6.842, 23.784], [7.538, 7.268, 14.726], [7.421, 1.634, 21.835], [9.138, 5.341, 20.123], [9.379, 1.851, 14.848], [5.782, 5.528, 20.187], [9.571, 4.603, 17.4], [3.811, 6.168, 19.663], [2.176, 2.561, 16.015], [3.911, 6.887, 21.82], [7.512, 6.608, 19.606], [0.425, 8.134, 23.405], [5.675, 9.28, 23.832], [2.173, 0.23, 22.318], [7.423, 9.607, 22.014], [9.841, 7.304, 15.594], [8.859, 8.154, 19.787], [3.921, 9.611, 22.021], [0.274, 4.893, 19.048], [0.422, 2.887, 23.425], [3.856, 10.034, 19.44], [9.174, 6.837, 23.772], [0.699, 8.077, 19.719], [9.173, 5.468, 22.304], [2.172, 5.474, 22.309], [3.113, 2.963, 17.799], [4.1, 6.63, 17.791], [5.676, 4.034, 23.843], [9.122, 0.428, 20.182], [2.098, 0.335, 20.223], [5.671, 6.84, 23.771], [0.424, 1.639, 21.838], [7.423, 2.885, 23.421], [1.914, 5.61, 20.216], [4.313, 9.379, 17.661], [9.171, 9.278, 23.83], [7.656, 2.827, 12.399], [0.352, 1.006, 19.325], [9.174, 0.224, 22.314], [0.597, 6.739, 18.307], [7.421, 6.881, 21.817], [9.538, 3.33, 13.069], [0.2, 6.6, 11.168], [5.704, 0.174, 20.2], [1.117, 3.014, 18.784], [4.413, 7.6, 10.788], [3.737, 4.233, 19.159], [1.977, 7.373, 16.077], [5.538, 2.779, 19.934], [7.176, 9.499, 12.251], [10.402, 3.186, 16.079], [0.938, 3.219, 14.018], [5.759, 6.501, 14.118], [9.239, 4.448, 14.766], [6.89, 5.951, 11.243], [3.469, 7.782, 12.46], [0.177, 0.11, 13.734], [4.791, 3.487, 16.857], [5.527, 2.782, 14.423], [8.585, 9.708, 15.324]]}, "structure_after_r2SCAN": {"cell_angstrom": [10.5, 10.5, 29.0], "elements": "O O Si Si Si Si O Si O O O Si O O O O O O O O Si Si Si Si O O O O O O O Si O O O O O O Si O Si O O O Si Si Si Si O O Si Si Si O O O Si O O O O O O Si Si Si O O O O O O Hf O O O Hf O Hf O O Hf Hf O Hf O O O O Hf O Hf Hf O O O O O O O O O O O O O O O O Hf O O Hf Hf O Hf O O O O Hf Hf Hf O Hf Hf Hf Hf O O O O O O Hf O O O O Hf Hf O O Hf O O O Sc O Sr Sr Sr Sc O Sc O Sc O Sr O O O", "tags": "010000111110011101010010010000100010011011011011111011111011000100110000112111222221222122211122112221212111111212222112121212211211222112112121111111111111111111", "positions_angstrom": [[1.488, 1.186, 6.956], [3.576, 1.355, 10.032], [5.208, 3.607, 6.3], [2.001, 6.512, 8.521], [0.108, 1.765, 7.65], [2.524, 10.424, 6.73], [9.855, 1.64, 11.98], [5.703, 3.815, 15.84], [3.845, 2.853, 12.207], [5.772, 1.348, 11.321], [8.512, 5.3, 11.866], [10.142, 4.735, 7.95], [2.964, 9.984, 8.249], [10.344, 8.494, 9.472], [4.694, 9.437, 10.089], [6.158, 5.357, 15.444], [0.076, 7.246, 5.156], [8.059, 1.982, 10.031], [6.92, 10.474, 6.169], [5.891, 7.551, 12.079], [5.449, 0.636, 6.502], [6.545, 5.991, 6.442], [4.409, 3.943, 13.286], [3.738, 6.014, 6.165], [5.057, 3.62, 7.916], [6.407, 3.854, 10.164], [7.717, 6.801, 5.686], [5.443, 2.107, 5.823], [2.614, 6.814, 5.332], [1.752, 9.341, 5.798], [2.245, 7.315, 9.911], [5.653, 4.68, 8.98], [9.348, 0.839, 7.141], [1.266, 7.563, 7.525], [0.105, 4.032, 11.573], [9.539, 5.99, 7.13], [3.376, 6.123, 7.75], [3.106, 4.678, 13.972], [8.654, 8.538, 14.547], [9.103, 8.836, 6.271], [6.909, 2.535, 11.02], [0.052, 1.583, 9.278], [10.342, 3.314, 7.17], [8.939, 10.21, 10.581], [9.834, 5.229, 10.896], [9.23, 7.217, 6.086], [4.115, 1.403, 11.569], [1.918, 4.078, 14.914], [4.966, 5.797, 9.991], [9.302, 4.812, 9.368], [9.462, 1.271, 10.479], [4.172, 0.146, 9.128], [2.613, 9.261, 12.8], [9.159, 8.95, 13.098], [1.566, 5.107, 16.15], [1.404, 9.132, 11.606], [0.839, 7.968, 10.641], [7.96, 9.428, 8.366], [3.499, 0.16, 12.43], [7.864, 7.749, 10.377], [6.523, 4.466, 5.874], [3.907, 4.44, 5.737], [3.986, 0.092, 5.983], [8.753, 8.858, 9.665], [1.427, 7.761, 5.908], [8.323, 10.082, 6.939], [5.327, 5.135, 12.711], [3.291, 2.046, 18.582], [5.176, 6.732, 5.975], [1.083, 5.178, 8.561], [6.45, 5.825, 8.092], [5.37, 0.556, 8.122], [7.043, 10.318, 19.46], [2.266, 8.81, 19.517], [6.941, 5.015, 21.862], [1.9, 9.37, 14.207], [5.168, 8.641, 17.102], [0.018, 10.225, 18.479], [6.942, 8.796, 23.241], [-0.054, 7.549, 21.66], [3.442, 5.021, 21.872], [5.192, 6.132, 22.145], [3.44, 8.799, 23.247], [9.462, 1.96, 17.359], [5.192, 0.887, 22.154], [-0.058, 5.02, 21.871], [8.691, 2.25, 23.634], [6.875, 10.54, 17.519], [1.691, 2.255, 23.641], [3.441, 3.551, 23.265], [5.192, 2.252, 23.632], [8.071, 6.156, 15.949], [8.019, 1.22, 16.265], [4.714, 8.228, 15.235], [1.692, 9.947, 23.678], [1.692, 4.699, 23.684], [6.939, 7.174, 17.451], [6.916, 2.877, 16.363], [8.688, 4.695, 23.683], [-0.056, 10.274, 21.862], [3.434, 2.302, 21.678], [5.698, 8.738, 19.269], [1.69, 7.505, 23.625], [7.292, 7.596, 14.476], [6.94, 2.297, 21.676], [8.695, 5.956, 19.965], [9.136, 2.142, 14.757], [5.309, 6.151, 20.022], [9.195, 5.103, 17.3], [3.376, 6.85, 19.476], [2.171, 2.721, 15.772], [3.43, 7.55, 21.661], [7.064, 7.201, 19.454], [-0.056, 8.797, 23.246], [5.194, 9.943, 23.673], [1.692, 0.893, 22.159], [6.942, 10.27, 21.855], [9.552, 7.564, 15.495], [8.388, 8.764, 19.655], [3.44, 10.274, 21.862], [-0.133, 5.459, 18.97], [-0.059, 3.55, 23.266], [3.39, 10.676, 19.29], [8.693, 7.5, 23.613], [0.231, 8.629, 19.576], [8.692, 6.131, 22.145], [1.691, 6.137, 22.15], [2.657, 3.587, 17.608], [3.76, 7.35, 17.626], [5.195, 4.697, 23.684], [8.615, 1.066, 20.009], [1.606, 0.913, 20.093], [5.19, 7.503, 23.612], [-0.057, 2.302, 21.679], [6.942, 3.548, 23.262], [1.448, 6.283, 20.076], [3.896, 10.064, 17.512], [8.69, 9.94, 23.671], [7.432, 2.923, 12.454], [-0.102, 1.571, 19.209], [8.693, 0.887, 22.154], [0.146, 7.282, 18.152], [6.94, 7.544, 21.658], [9.284, 3.533, 13.082], [0.15, 6.621, 11.155], [5.256, 0.804, 20.018], [0.642, 3.551, 18.583], [4.304, 7.63, 10.792], [3.199, 4.943, 18.924], [1.678, 7.699, 16.102], [5.039, 3.456, 19.706], [7.029, 9.616, 12.083], [9.953, 3.625, 16.073], [0.555, 3.767, 14.157], [5.396, 6.904, 14.019], [8.777, 4.728, 14.734], [6.774, 6.018, 11.265], [3.461, 7.914, 12.566], [0.053, 0.353, 13.839], [4.594, 3.886, 16.99], [5.14, 3.115, 14.465], [8.382, 9.996, 15.253]]}, "run_times": ["melt and quench of 2 cells with the learned potential PET-MAD, 64 runs (162 atoms): 1,805 to 4,701 s each on 4 vCPUs (AMD EPYC, Intel Xeon).", "r²SCAN relaxation, 128 runs (162 atoms): 118 to 1,779 s each on 16 vCPUs (AMD EPYC, Intel Xeon).", "HSE06 single point, 4 runs (162 atoms): 430 to 992 s each on 16 vCPUs (AMD EPYC, Intel Xeon)."]}